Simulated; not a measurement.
{"formula": "Co2Ni3Cu", "space_group": "P4/mmm", "property": "surface energy and work function", "of": {"face": "(0 0 1)", "terminations": ["Cu, with Ni at 1.81 Å beneath it as cut", "Ni, with Co at 1.71 Å beneath it as cut"]}, "method": {"name": "r²SCAN on a slab", "program": "dft", "known_error": "In our r²SCAN tests on four faces of Fe and Ni, work functions were 0.25 to 1.0 eV too low, and Fe's mean surface energy matched measurement; other magnets' are untested."}, "notes": ["The slab was started in the crystal's magnetic order, and no other was tried at the face.", "The surface stress is rough: in our test on one face of a metal, it went from 0.8 to 1.9 N/m with the mesh and the thickness.", "The moments are sizes, for each element's outermost atoms, however deep those lie. Each is within a sphere whose radius is about 0.4 of its atom's shortest bond, so a change in that bond at the face changes the value by that alone.", "The cut breaks 66.0 Ni–Cu (2.51 Å) bonds per nm², for the two new faces together.", "The slab's two sides differ, so its energy and stress are their means, and any pair of numbers is in the order of the terminations.", "The slab is bare and stoichiometric. A learned potential (PET-OMat) chose its cut and starting positions, from which r²SCAN relaxed it, with its middle held. A reconstruction may have been missed, and no other thickness was tried.", "The remaining notes are on the crystal's structure and ground state.", "r²SCAN puts the magnetic metals Cr, Fe and Co too low in energy beside many of their compounds, so one that has been made can seem unstable, most of all where that element is among its competing phases.", "r²SCAN can give a metal moments that are too large, or that the real one lacks, and can choose the wrong order."], "values": {"mean_surface_energy_J_per_m2": 2.05, "work_function_eV": [4.67, 4.56], "mean_tensile_surface_stress_averaged_over_directions_N_per_m": 1.7, "outer_atoms_move_out_from_slab_middle_A": [{"Cu": -0.04}, {"Ni": -0.04}], "moment_within_spheres_of_topmost_atoms_μB": [{"Ni": 0.61, "Co": 2.0}, {"Ni": 0.83, "Co": 2.03}], "their_moment_within_spheres_in_the_crystal_μB": [{"Ni": 0.64, "Co": 2.0}, {"Ni": 0.64, "Co": 2.0}]}, "structure": {"cell": {"a": 2.462, "c": 10.606}, "sites": [["Co", "2g", 0, 0, 0.1678], ["Ni", "1c", 0.5, 0.5, 0], ["Ni", "2h", 0.5, 0.5, 0.3295], ["Cu", "1b", 0, 0, 0.5]], "relaxed_in": "r²SCAN", "starting_structure": "a calculated one from the Alexandria database", "slab": {"atoms": 6, "thickness_A": 10.6, "surface_cell": {"a": 2.46, "b": 2.46, "gamma": 90.0}}}, "ground_state": {"method": "r²SCAN", "program": "dft", "energy_above_hull_meV_per_atom": 30, "magnetic_order": "ferromagnetic"}, "run_times": {"this_property": ["The learned potential PET-OMat, first guess at the structure, which DFT may not use (6 atoms): 7 s on 4 vCPUs (AMD EPYC).", "The learned potential PET-OMat, screening and relaxations of candidate slabs, 3 runs (at most 96 atoms): from 32 s (1 face) to 93 s (14 faces) on 16 vCPUs (Intel Xeon), summing to 2.8 min.", "r²SCAN relaxation in a fixed cell (6 atoms, 225 k-points, spin-polarised, cell with vacuum, 4 steps): 17 s on 4 vCPUs (AMD EPYC).", "r²SCAN relaxation in a fixed cell, 4 runs (spin-polarised, cell with vacuum, 4 steps): from 98 s (30 atoms, 60 k-points) to 4.5 min (60 atoms, 30 k-points) on 16 vCPUs, summing to 13 min.", "r²SCAN single point (6 atoms, 484 k-points, spin-polarised, cell with vacuum): 22 s on 4 vCPUs (AMD EPYC).", "r²SCAN single point, 8 runs (spin-polarised): from 30 s (6 atoms, 3,388 k-points) to 5.8 min (60 atoms, 66 k-points, cell with vacuum) on 16 vCPUs, summing to 14 min.", "Together these used 8.0 vCPU-hours.", "These runs were for 5 cuts of its faces together."]}}